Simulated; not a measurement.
{"formula": "VPd9Au2", "space_group": "P4/mmm", "property": "a calculation that gave no result", "of": {"calculation": "a calculation of field gradients", "settings": {"element": "Au", "spin_orbit": false}}, "method": {"name": "a calculation of field gradients, for the crystal as relaxed in r²SCAN", "program": "dft"}, "notes": ["The remaining notes are on the crystal's structure and ground state.", "r²SCAN can give a metal moments that are too large, or that the real one lacks, and can choose the wrong order."], "structure": {"cell": {"a": 3.926, "c": 11.829}, "sites": [["V", "1a", 0, 0, 0], ["Pd", "1c", 0.5, 0.5, 0], ["Pd", "2e", 0, 0.5, 0.5], ["Pd", "2h", 0.5, 0.5, 0.3273], ["Pd", "4i", 0, 0.5, 0.1568], ["Au", "2g", 0, 0, 0.3309]], "relaxed_in": "r²SCAN", "starting_structure": "a calculated one from the Alexandria database"}, "ground_state": {"method": "r²SCAN", "program": "dft", "energy_above_hull_meV_per_atom": 14, "magnetic_order": "antiferromagnetic"}, "notes_on_the_results": {"notes": ["The electrons settled in another state when they were calculated again."]}, "run_times": {"this_calculation": ["r²SCAN single point with electric field gradients, 3 runs (24 atoms, 512 k-points, spin-polarised, 800 eV cutoff): 2.8 to 5.8 min each on 16 vCPUs, summing to 12 min."]}}